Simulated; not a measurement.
{"formula": "Li4Ga3Si3O12Br", "space_group": "P-43n", "property": "lattice thermal conductivity", "of": {"temperature_K": 300}, "method": {"name": "the phonons' Boltzmann equation with three-phonon, four-phonon and isotope scattering, and wave-like tunnelling between branches, on forces from r²SCAN", "program": "The DFT code, phono3py 4.13 and FourPhonon 1.3, with our own scripts for the force constants", "known_error": "In our test of r²SCAN near 300 K on 44 crystals that are bonded in three dimensions, it lay typically 13% above single crystals' measured values and 50% above polycrystals', and one in ten was off by a factor of 2."}, "notes": ["The crystal is taken as perfectly ordered, and any mixing of its elements on one kind of site, as in a solid solution, would usually lower the conductivity, and greatly if their masses differ widely.", "The conductivity is a mean over directions, for the perfect lattice as it is at 0 K, whether or not that survives to this temperature.", "The force constants were fitted to the forces in 32 randomly displaced supercells, with Born charges found by perturbation theory with r²SCAN.", "The strongest bonds set the cubic forces' share, which says little of a loosely held atom.", "The carriers' medians are weighted by the heat that each mode carries, and that of the free path needn't be the product of the other two. These medians follow whichever modes still carry the heat, so more scattering can raise them.", "Branches are counted from the lowest at each wavevector.", "The phonons' mesh has 125 wavevectors, and a listed mode's share of the heat is that of all its equivalent wavevectors together. The modes nearest Γ also stand for the longer waves that the mesh misses, so their shares, and those of the lowest frequencies, depend on the mesh.", "Tunnelling between branches is in the conductivity, and is left out of the shares of the heat and of the medians.", "Wavevectors q are in the reciprocal axes of the conventional cell.", "The remaining notes are on the crystal's structure and ground state.", "The gap in r²SCAN is typically 20 to 30% too narrow, by our tests."], "structure": {"cell": {"a": 8.551}, "sites": [["Li", "8e", 0.1785, 0.1785, 0.1785], ["Ga", "6c", 0.25, 0.5, 0], ["Si", "6d", 0.25, 0, 0.5], ["O", "24i", 0.0967, 0.3725, 0.6464], ["Br", "2a", 0, 0, 0]], "relaxed_in": "r²SCAN", "starting_structure": "a calculated one from the Materials Project"}, "values": {"conductivity_W_per_m_K": 7.1, "isotopically_pure_conductivity_W_per_m_K": 7.1, "conductivity_in_100_nm_grains_W_per_m_K": 3.5, "frequency_below_which_heat_is_carried_in_100_nm_grains_cm-1": {"50%": 60, "90%": 132}, "percent_of_heat_by_the_lowest_three_branches_in_100_nm_grains": 60, "lattice_thermal_diffusivity_mm2_per_s": 3.4, "isochoric_heat_capacity_MJ_per_m3_K": 2.09, "heat_carriers": {"median_free_path_nm": 100, "median_speed_km_per_s": 2.9, "median_lifetime_ps": 29, "percent_of_heat_capacity_that_carries_half_the_heat": 0.49}, "frequency_below_which_heat_is_carried_cm-1": {"50%": 40, "90%": 104}, "percent_of_heat_by_frequency_cm-1": {"0 to 40": 48, "40 to 60": 24, "60 to 80": 10, "80 to 100": 7, "100 to 120": 5, "120 to 140": 2, "over 140": 4}, "percent_of_heat_by_branch": {"1": 36, "2": 32, "3": 11, "4": 0, "5": 1, "6": 0, "7 to 138": 20}, "modes_that_carry_the_most_heat": [{"branch": 1, "at": "q = (1/5, 0, 0)", "equivalent_wavevectors": 6, "frequency_cm-1": 26, "speed_km_per_s": 3.3, "lifetime_ps": 130, "percent_of_heat": 12.5}, {"branch": 2, "at": "q = (1/5, 0, 0)", "equivalent_wavevectors": 6, "frequency_cm-1": 26, "speed_km_per_s": 3.3, "lifetime_ps": 130, "percent_of_heat": 12.5}, {"branch": 2, "at": "q = (1/5, 1/5, 0)", "equivalent_wavevectors": 12, "frequency_cm-1": 38, "speed_km_per_s": 3.1, "lifetime_ps": 57, "percent_of_heat": 8.1}, {"branch": 1, "at": "q = (1/5, 1/5, 0)", "equivalent_wavevectors": 12, "frequency_cm-1": 29, "speed_km_per_s": 2.5, "lifetime_ps": 70, "percent_of_heat": 6.8}, {"branch": 1, "at": "q = (2/5, 1/5, 0)", "equivalent_wavevectors": 24, "frequency_cm-1": 49, "speed_km_per_s": 2.8, "lifetime_ps": 30, "percent_of_heat": 5.5}, {"branch": 3, "at": "q = (1/5, 0, 0)", "equivalent_wavevectors": 6, "frequency_cm-1": 41, "speed_km_per_s": 5.1, "lifetime_ps": 22, "percent_of_heat": 5.2}, {"branch": 3, "at": "q = (1/5, 1/5, 0)", "equivalent_wavevectors": 12, "frequency_cm-1": 61, "speed_km_per_s": 4.8, "lifetime_ps": 15, "percent_of_heat": 5.1}, {"branch": 2, "at": "q = (1/5, 1/5, 1/5)", "equivalent_wavevectors": 8, "frequency_cm-1": 39, "speed_km_per_s": 2.7, "lifetime_ps": 58, "percent_of_heat": 3.8}], "heat_capacity_weighted_anharmonic_linewidth_percent_of_frequency": 1.6, "cubic_forces_at_classical_thermal_displacements_percent_of_harmonic": 15, "four_phonon_percent_of_heat_carrying_phonons_scattering": 6, "tunnelling_percent_of_conductivity": 6}, "ground_state": {"method": "r²SCAN", "program": "dft", "energy_above_hull_meV_per_atom": 0, "magnetic_order": "none"}, "notes_on_the_results": {"notes": ["The conductivity would be 6% higher without four-phonon scattering, and unchanged in the relaxation-time approximation.", "Our own correction for the longest sound waves, which phono3py's mesh samples poorly, gives 21% of the conductivity.", "The grains' walls are taken to scatter every phonon. The conductivity in grains includes 0.41 W/(m K) of tunnelling, which was calculated again with the walls' scattering added to the modes' widths.", "Tunnelling isn't calculated again for the mean values without four-phonon scattering and with one isotope of each element, but is held at 0.43 W/(m K).", "By the fitted force constants, the lowest optical mode at Γ is 71 cm⁻¹, with 95% of its kinetic energy on Br; and the lowest mode of the waves that double the cell, at X, is 60 cm⁻¹, moving the atoms mostly across the wavevector, with 47% of its kinetic energy on Br, 22% on O and 19% on Ga. A mode can be low because its atoms are heavy, so these shares needn't show which atom is held most loosely.", "A separate calculation of its harmonic spectrum, by frozen waves, found no imaginary mode at its own wavevectors."]}, "run_times": {"this_property": ["Drawing of randomly displaced supercells: 4 s on 4 vCPUs (AMD EPYC).", "r²SCAN single point, 36 runs: from 8 s (138 atoms, 1 k-point) to 51 s (230 atoms, 4 k-points) on 16 vCPUs, summing to 13 min.", "r²SCAN DFPT permittivity and Born charges with their ground state (46 atoms, 3×3×3 k-mesh, further k-points of its own for the field's response): 35 s on 16 vCPUs (AMD EPYC).", "phono3py and FourPhonon, phonon Boltzmann transport with three-phonon scattering and randomly sampled four-phonon processes, after a fit of force constants to given forces (46 atoms, 125 three-phonon q-points): 3.5 min on 16 vCPUs (AMD EPYC).", "Together these used 4.5 vCPU-hours."]}}